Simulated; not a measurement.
{"formula": "CaZnSn", "space_group": "P6_3mc", "property": "thermal expansion", "method": {"name": "the quasi-harmonic approximation to first order (Grüneisen's relation), by finite displacements in r²SCAN", "program": "The DFT code for the forces and stresses, with our own scripts for the phonons and their sums", "known_error": "In our test of r²SCAN on 24 metals, mostly elements, the mean coefficient near 300 K was typically 10% from the measured one, and nine in ten were within 27%, while along an axis r²SCAN and PBEsol differed by up to 7 × 10⁻⁶/K in seven metals, and by 17 in a layered one."}, "notes": ["The phonons are frozen waves at 2 special wavevectors, in supercells of up to 12 atoms, with the crystal pulled and pushed by up to 0.8%.", "The modes and the stiffness are kept as at 0 K, so above 300 K a real crystal's coefficient usually rises further than these do.", "The full quasi-harmonic approximation, which lets the crystal soften as it swells, is no surer than the first order. Here the full approximation takes each frequency as a straight line in the strain. In our test on seven cubic crystals, a fifth to a third of its rise over the first-order value came from that simplification.", "In our test, a finer set of wavevectors typically moved the Grüneisen parameter of a group of modes by under 0.1, but by up to 0.4, and its mean frequency by up to 6%.", "The listed modes are at the volume of 0 K, and their Grüneisen parameters are for pressure from all sides. A single mode's is less sure than a group's, above all at a low frequency.", "In a metal the axes are much less sure than their mean.", "Left out are defects, melting and other changes of phase, and any anharmonicity beyond the modes' shift with strain.", "A mean coefficient is over the directions, and at one temperature unless a range is named. The bulk moduli are Reuss's bound. Those at 0 and 300 K are the static lattice's at those temperatures' volumes, so they have only the softening that comes from swelling. The modes are grouped by frequency, and their Grüneisen parameters are weighted by heat capacity. Those, the thermal pressures and any compliances are at the volume of 0 K with zero-point motion, and the mean coefficient is the thermal pressure over three times the modulus there.", "The values leave out spin–orbit coupling."], "caution": "Some of these results are doubtful; see the notes after them.", "values": {"mean_linear_expansion_at_300_K_1e-6_per_K": 19.3, "expansion_by_axis_at_300_K_1e-6_per_K": {"a": 9.9, "b": 9.9, "c": 38}, "thermal_pressure_by_axis_at_300_K_MPa_per_K": {"a": 2.5, "b": 2.5, "c": 3.1}, "compliances_at_0_K_per_TPa": {"S11 + S12": 7.85, "S13": -3.11, "S33": 17.2}, "mean_linear_expansion_by_temperature_1e-6_per_K": {"100 K": 14.9, "200 K": 18.5, "300 K": 19.3, "400 K": 19.6, "500 K": 19.8, "700 K": null, "1000 K": null, "1300 K": null}, "mean_linear_expansion_from_300_to_1000_K_1e-6_per_K": null, "fully_quasi_harmonic_expansion_at_300_K_1e-6_per_K": 23, "mean_gruneisen_parameter_at_300_K": 1.68, "mean_frequency_by_third_of_the_modes_cm-1": {"lowest": 74, "middle": 137, "highest": 195}, "gruneisen_parameter_by_third_of_the_modes": {"lowest": 2.0, "middle": 1.4, "highest": 1.6}, "part_of_mean_expansion_by_third_of_the_modes_1e-6_per_K": {"lowest": 7.8, "middle": 5.5, "highest": 5.9}, "thermal_pressure_at_300_K_MPa_per_K": 2.8, "zero_point_swelling_percent_of_volume": 0.56, "volume_at_300_K_Å3_per_atom": 24.04, "density_at_300_K_g_per_cm3": 5.16, "static_bulk_modulus_GPa": 50, "bulk_modulus_at_0_K_GPa": 49, "bulk_modulus_at_300_K_GPa": 46, "heat_capacity_at_constant_pressure_at_300_K_J_per_K_mol_atoms": 24.7, "specific_heat_at_300_K_J_per_g_K": 0.331, "electrons_part_of_heat_capacity_J_per_K_mol_atoms": 0.1, "calculated_wavevectors": [{"at": "A", "percent_of_zone": 25.0, "modes_as_cm-1_and_gruneisen_parameter": [[60, 1.6], [60, 1.6], [60, 1.6], [60, 1.6], [68, 3.0], [68, 3.0], [116, 1.4], [116, 1.4], [156, 1.5], [156, 1.5], [156, 1.5], [156, 1.5], [189, 1.57], [189, 1.57], [192, 1.57], [192, 1.57], [192, 1.57], [192, 1.57]]}, {"at": "L", "percent_of_zone": 75.0, "modes_as_cm-1_and_gruneisen_parameter": [[69, 3.0], [69, 3.0], [78, 1.4], [78, 1.4], [87, 1.5], [87, 1.5], [123, 1.4], [123, 1.4], [138, 1.5], [138, 1.5], [143, 1.4], [143, 1.4], [189, 1.72], [189, 1.72], [199, 1.62], [199, 1.62], [199, 1.49], [199, 1.49]]}]}, "measured": ["Measured: volume 23.86 Å³/atom (diffraction)."], "structure": {"cell": {"a": 4.644, "c": 7.579}, "sites": [["Ca", "2a", 0, 0, 0], ["Zn", "2b", "1/3", "2/3", 0.1882], ["Sn", "2b", "1/3", "2/3", 0.7802]], "relaxed_in": "r²SCAN", "starting_structure": "a measured one from the Crystallography Open Database"}, "ground_state": {"method": "r²SCAN", "program": "dft", "energy_above_hull_meV_per_atom": 0, "magnetic_order": "none"}, "notes_on_the_results": {"notes": ["The wavevectors were chosen by the learned potentials PET-OMAD and PET-MAD, which give 19.4 and 21.7 × 10⁻⁶/K for the mean coefficient at 300 K, on structures that the potentials relaxed and DFT didn't. In our tests such a set typically missed a denser one's mean coefficient by 1%, and one time in ten by 4%, and an axis by three times as much.", "By 700 K its length along an axis has changed by over 1.7%, beyond which this first-order theory isn't trusted. At face value, and if the crystal stays solid, its mean coefficients in 10⁻⁶/K are 19.9 at 700 K, 20.0 at 1000 K, 20.1 at 1300 K and an average of 19.8 from 300 to 1000 K, none of which is counted as a result.", "No mode at these wavevectors has a negative Grüneisen parameter.", "In DFT the crystal has no imaginary mode at the wavevectors that were calculated for these numbers, near the volume that zero-point motion gives it. The electrons are smeared by 0.25 eV, which can hide an instability that comes from states near the Fermi level. The crystal is stable throughout the zone in the learned potentials PET-OMAD, PET-MAD and PET-OMat, on structures that the potentials relaxed and DFT didn't.", "A separate calculation of its harmonic spectrum, by frozen waves, found no imaginary mode at its own wavevectors."]}, "run_times": {"this_property": ["The learned potential PET-OMAD, relaxation, and quasi-harmonic phonons in supercells (6-atom unit cell): 87 s on 4 vCPUs (AMD EPYC).", "The learned potential PET-MAD, relaxation, and quasi-harmonic phonons in supercells (6-atom unit cell): 91 s on 4 vCPUs (AMD EPYC).", "The learned potential PET-OMat, relaxation, and quasi-harmonic phonons in supercells (6-atom unit cell): 85 s on 4 vCPUs (AMD EPYC).", "r²SCAN single point, 14 runs (6 atoms, 847 k-points): 14 to 20 s each on 4 vCPUs (AMD EPYC), summing to 4.3 min.", "r²SCAN single point, 36 runs (12 atoms): from 9 s to 17 s (both of those: 96 k-points) on 16 vCPUs (AMD EPYC), summing to 7.8 min.", "Together these used 2.7 vCPU-hours."]}}